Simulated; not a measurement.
{"material": "amorphous SiO₂/largely crystalline HfO₂ with an oxide layer of 50% Ge and 50% Zr", "family": "dipole layers between amorphous silica and largely crystalline hafnia", "design": {"dopant": "Ge", "codopant": "Zr", "share": 50}, "added_cations_1e14_per_cm2": {"Ge": 3.63, "Zr": 3.63}, "method": "Learned potentials made this structure. NEP89 quenched the two films, and PET-MAD relaxed them, and then, with every mass set to 25 u, melted the middle of the stack at 5000 K, held it at 3200 K for 4.5 ps, cooled it to 1400 K in 9 ps and then to 100 K, and relaxed it. r²SCAN at 500 eV (PAW, Γ point, dipole correction) then relaxed it for up to 12 steps, towards 0.12 eV/Å. Atoms tagged 0 stayed where the potentials put them, and those tagged 2 moved as one body. The undoped stacks' and crystalline oxides' values were calculated beforehand in the DFT code, with the same PAW files. A threshold shift is the vacuum step of a blank, which is the same stack with a layer of HfO₂, less this stack's.", "check_against_measurements": "This method missed its check: for six elements, differences between mean shifts were 0.32 V off, where 0.25 was allowed and predicting no change gives 0.44. That supports a large change's direction, and not its size. The other quantities are unchecked. No measured shift was compared for Ge. No measured shift was compared for Zr.", "limits": "There is no silicon channel, gate metal or fixed charge, and the layer was put at the interface by hand. The potentials have no explicit long-range electrostatics. PET-MAD's energies favour large dipoles more than r²SCAN's do, so it probably exaggerates differences between layers. The slab's free faces can set its gap. The melt's height is fixed by an assumed volume for each oxide, which the added thickness mostly repeats.", "note": "This is one small glass. Its step scatters from glass to glass by 0.6 to 1.2 V, depending on the layer, so only the mean of many is a prediction. A state's shares are as the DFT code divides it among the atoms, and another division would give other shares.", "zero_of_the_shifts": "The blank only adds HfO₂ to HfO₂, which should shift nothing, yet its vacuum step lies 0.26 ± 0.05 V from that of the stack with no layer, for an unknown cause. So the zero of these shifts is unsure by about that much, and those from the blank were mostly more negative than the measured ones. This layer's mean shift is negative from the blank and positive from the stack with no layer, so the calculation doesn't show which way it moves a threshold.", "threshold_shift_of_all_cells_V": {"mean": -0.046, "standard_error": 0.062, "cells": 127, "mean_from_the_stack_with_no_layer": 0.218}, "r2SCAN": {"vacuum_step_hafnia_less_silica_eV": -1.718, "slab_gap_eV": 3.857, "highest_filled_state_shares": {"Si": 0.0, "O": 0.94, "Hf": 0.04, "Zr": 0.02, "Ge": 0.0}, "lowest_empty_state_shares": {"Si": 0.03, "O": 0.54, "Hf": 0.05, "Zr": 0.04, "Ge": 0.34}, "threshold_shift_V": -0.123, "largest_force_left_eV_per_angstrom": 0.109, "dopants": {"Ge": {"effective_coordination_number": 4.25, "oxygen_bond_angstrom": 1.788, "share_of_its_oxygens_on_Si": 0.33, "share_of_its_oxygens_on_Hf": 0.33}, "Zr": {"effective_coordination_number": 5.34, "oxygen_bond_angstrom": 2.083, "share_of_its_oxygens_on_Si": 0.32, "share_of_its_oxygens_on_Hf": 0.53}}, "Si_O_Si_bridges": 43, "oxygens_on_one_Si": 10, "O_O_bonds": 0}, "structure_from_the_learned_potentials": {"cell_angstrom": [10.5, 10.5, 29.0], "elements": "Si O O O O Si Si O O O Si O Si O O Si Si O Si Si O O O O O O O Si O O Si O O O O O O O Si O Si Si O O Si O Si O O O O Si O O O O Si O O O Si O O Si O O Si O O Si Si Si O O O O Hf O O Hf Hf O O O O O Hf O O O O O Hf O O O Hf O O O O O O Hf O O Hf Hf Hf O O O O O Hf O O Hf Hf Hf O O Hf O O Hf O O O O Hf Hf O O Hf O Hf O Hf Hf O Hf Hf O O O O O O Zr O Ge Zr Zr O O Ge O O O O Ge O Ge O Zr O O", "tags": "111110100100100011010101010011010011110010011010100100100001111001011011112111211211121112121122212211112122121221111112222221212122112222122222111111111111111111111111", "positions_angstrom": [[8.421, 0.818, 15.06], [7.156, 0.261, 11.305], [0.755, 7.175, 12.854], [5.855, 8.874, 12.554], [0.854, 5.824, 15.159], [1.683, 9.349, 5.882], [9.529, 6.064, 9.497], [3.358, 4.165, 8.478], [4.925, 0.256, 5.64], [0.022, 7.72, 20.064], [9.61, 0.079, 6.067], [5.833, 0.377, 8.107], [4.15, 1.917, 11.325], [0.012, 7.313, 8.759], [5.95, 8.423, 5.31], [5.747, 9.278, 8.377], [8.531, 3.22, 9.721], [3.251, 2.632, 12.472], [7.364, 8.308, 6.155], [6.21, 4.124, 11.515], [2.105, 6.207, 7.726], [9.327, 5.454, 13.485], [8.967, 1.576, 5.889], [9.711, 10.287, 11.552], [4.511, 8.769, 7.431], [5.607, 9.066, 9.957], [7.072, 8.589, 7.738], [4.584, 9.181, 5.837], [1.163, 10.455, 9.719], [4.481, 0.353, 11.6], [1.116, 0.447, 8.187], [5.561, 2.664, 11.389], [8.209, 4.13, 6.579], [3.106, 8.949, 5.159], [8.711, 7.962, 13.059], [5.009, 5.237, 11.522], [7.254, 4.132, 10.252], [8.882, 2.218, 10.957], [8.014, 2.541, 6.811], [8.266, 6.064, 8.479], [8.542, 0.891, 11.839], [0.682, 6.831, 7.354], [0.907, 7.991, 6.276], [2.636, 8.526, 14.329], [5.778, 9.909, 11.335], [1.533, 2.036, 8.172], [0.802, 10.478, 11.286], [8.243, 2.182, 8.383], [2.256, 5.242, 10.629], [2.145, 10.183, 7.194], [6.48, 2.259, 6.403], [2.101, 8.058, 12.821], [10.131, 0.107, 7.624], [10.202, 5.732, 6.698], [8.407, 1.198, 13.455], [7.892, 6.78, 5.985], [8.597, 5.654, 6.929], [3.987, 2.076, 7.212], [8.492, 9.428, 5.747], [9.425, 6.519, 11.022], [1.819, 2.271, 13.148], [3.878, 6.556, 9.546], [9.736, 4.373, 9.51], [5.31, 1.259, 6.844], [0.48, 10.253, 5.188], [3.494, 1.986, 9.856], [3.064, 2.584, 8.41], [1.752, 9.356, 11.954], [6.948, 4.226, 12.945], [2.675, 5.5, 9.045], [3.688, 6.071, 11.089], [9.702, 6.798, 12.6], [1.353, 0.295, 18.034], [7.092, 2.533, 19.24], [1.936, 9.21, 22.027], [0.955, 8.036, 17.129], [7.212, 9.029, 18.647], [6.495, 7.229, 17.72], [8.934, 9.21, 22.026], [3.661, 9.256, 18.307], [1.748, 6.625, 19.82], [3.686, 8.884, 23.84], [7.344, 7.799, 20.191], [5.588, 4.936, 18.208], [9.21, 2.527, 17.897], [1.932, 1.238, 21.826], [2.072, 6.613, 16.433], [0.159, 5.224, 20.103], [3.679, 5.602, 19.944], [5.435, 3.958, 22.026], [8.906, 5.046, 18.073], [8.936, 3.962, 22.029], [5.688, 6.499, 19.674], [5.097, 0.372, 14.854], [3.685, 1.191, 23.78], [0.184, 6.443, 23.79], [3.687, 10.323, 22.309], [5.236, 8.184, 15.167], [7.185, 6.442, 23.785], [1.936, 3.962, 22.024], [0.2, 0.073, 20.219], [7.083, 0.117, 20.171], [3.228, 10.204, 16.487], [5.404, 1.45, 19.624], [0.188, 3.632, 23.839], [8.904, 7.932, 18.182], [5.435, 7.738, 23.416], [0.184, 10.325, 22.31], [0.151, 3.916, 18.352], [7.184, 3.632, 23.841], [8.862, 10.361, 18.354], [0.184, 8.886, 23.839], [8.933, 1.238, 21.829], [2.034, 2.742, 18.061], [3.699, 4.134, 18.232], [7.292, 1.713, 16.0], [2.101, 1.483, 14.542], [8.898, 1.378, 19.634], [8.875, 6.507, 19.663], [8.934, 7.738, 23.416], [8.936, 6.489, 21.832], [3.686, 6.442, 23.788], [5.434, 2.486, 23.415], [5.433, 1.237, 21.829], [0.185, 1.192, 23.782], [1.87, 1.426, 19.694], [7.183, 8.883, 23.84], [5.102, 8.447, 19.363], [5.433, 6.485, 21.832], [2.221, 8.468, 19.349], [8.935, 2.487, 23.415], [1.934, 7.739, 23.419], [0.177, 2.595, 19.896], [7.239, 5.293, 20.235], [0.185, 5.077, 22.316], [5.436, 9.208, 22.023], [3.686, 5.076, 22.314], [7.186, 1.191, 23.786], [0.074, 9.116, 18.581], [7.186, 5.074, 22.314], [1.934, 6.489, 21.835], [1.935, 2.487, 23.411], [7.186, 10.325, 22.312], [3.685, 3.633, 23.839], [3.888, 2.78, 19.811], [5.701, 10.477, 17.823], [5.015, 2.395, 17.418], [3.311, 7.162, 12.211], [9.924, 0.929, 15.632], [1.204, 1.482, 16.304], [0.846, 3.535, 13.427], [5.631, 1.087, 16.389], [7.496, 3.65, 17.482], [5.456, 6.307, 16.323], [1.122, 1.376, 12.004], [3.779, 7.572, 17.12], [3.989, 9.429, 15.123], [7.005, 6.53, 14.713], [0.641, 3.451, 16.228], [8.853, 3.921, 15.285], [3.698, 5.139, 16.366], [0.028, 4.363, 14.74], [7.826, 9.828, 15.248], [7.658, 4.899, 14.38], [6.527, 4.481, 15.836], [7.067, 8.45, 14.032], [1.781, 5.414, 18.104], [3.655, 0.214, 19.918]]}, "structure_after_r2SCAN": {"cell_angstrom": [10.5, 10.5, 29.0], "elements": "Si O O O O Si Si O O O Si O Si O O Si Si O Si Si O O O O O O O Si O O Si O O O O O O O Si O Si Si O O Si O Si O O O O Si O O O O Si O O O Si O O Si O O Si O O Si Si Si O O O O Hf O O Hf Hf O O O O O Hf O O O O O Hf O O O Hf O O O O O O Hf O O Hf Hf Hf O O O O O Hf O O Hf Hf Hf O O Hf O O Hf O O O O Hf Hf O O Hf O Hf O Hf Hf O Hf Hf O O O O O O Zr O Ge Zr Zr O O Ge O O O O Ge O Ge O Zr O O", "tags": "111110100100100011010101010011010011110010011010100100100001111001011011112111211211121112121122212211112122121221111112222221212122112222122222111111111111111111111111", "positions_angstrom": [[8.449, 0.623, 14.966], [7.175, 0.214, 11.192], [0.817, 6.955, 12.781], [5.95, 8.785, 12.486], [0.819, 5.605, 15.06], [1.683, 9.349, 5.882], [9.537, 6.047, 9.476], [3.358, 4.165, 8.478], [4.925, 0.256, 5.64], [0.065, 7.426, 19.863], [9.61, 0.079, 6.067], [5.833, 0.377, 8.107], [4.186, 1.836, 11.255], [0.012, 7.313, 8.759], [5.95, 8.423, 5.31], [5.747, 9.278, 8.377], [8.574, 3.2, 9.702], [3.331, 2.563, 12.426], [7.364, 8.308, 6.155], [6.231, 4.034, 11.422], [2.105, 6.207, 7.726], [9.332, 5.267, 13.369], [8.967, 1.576, 5.889], [9.727, 10.222, 11.456], [4.511, 8.769, 7.431], [5.592, 9.008, 9.937], [7.072, 8.589, 7.738], [4.584, 9.181, 5.837], [1.205, 10.355, 9.669], [4.52, 0.285, 11.59], [1.116, 0.447, 8.187], [5.588, 2.592, 11.184], [8.209, 4.13, 6.579], [3.106, 8.949, 5.159], [8.826, 7.846, 13.11], [5.045, 5.161, 11.472], [7.306, 4.127, 10.203], [8.916, 2.184, 10.936], [8.014, 2.541, 6.811], [8.266, 6.064, 8.479], [8.558, 0.817, 11.752], [0.682, 6.831, 7.354], [0.907, 7.991, 6.276], [2.624, 8.387, 14.245], [5.816, 9.848, 11.299], [1.533, 2.036, 8.172], [0.822, 10.358, 11.221], [8.243, 2.182, 8.383], [2.273, 5.228, 10.624], [2.145, 10.183, 7.194], [6.48, 2.259, 6.403], [2.104, 7.911, 12.747], [10.131, 0.107, 7.624], [10.202, 5.732, 6.698], [8.399, 1.032, 13.376], [7.892, 6.78, 5.985], [8.597, 5.654, 6.929], [3.987, 2.076, 7.212], [8.492, 9.428, 5.747], [9.394, 6.491, 10.994], [1.905, 2.128, 13.062], [3.911, 6.522, 9.522], [9.773, 4.359, 9.479], [5.31, 1.259, 6.844], [0.48, 10.253, 5.188], [3.47, 1.905, 9.822], [3.064, 2.584, 8.41], [1.707, 9.188, 11.883], [6.943, 4.014, 12.86], [2.675, 5.5, 9.045], [3.736, 6.01, 11.051], [9.741, 6.65, 12.571], [1.386, 0.024, 17.864], [7.112, 2.247, 19.042], [1.975, 8.908, 21.831], [1.04, 7.802, 16.96], [7.253, 8.753, 18.457], [6.54, 6.954, 17.536], [8.973, 8.908, 21.829], [3.698, 8.966, 18.149], [1.797, 6.336, 19.635], [3.725, 8.582, 23.643], [7.388, 7.513, 19.998], [5.61, 4.679, 18.014], [9.248, 2.269, 17.736], [1.971, 0.935, 21.629], [2.117, 6.348, 16.27], [0.208, 4.935, 19.922], [3.717, 5.307, 19.762], [5.474, 3.656, 21.829], [8.962, 4.787, 17.89], [8.975, 3.66, 21.832], [5.718, 6.223, 19.484], [5.141, 0.17, 14.687], [3.724, 0.889, 23.583], [0.223, 6.141, 23.594], [3.726, 10.02, 22.113], [5.237, 7.97, 15.027], [7.224, 6.14, 23.589], [1.975, 3.659, 21.828], [0.235, -0.223, 20.03], [7.132, -0.165, 19.985], [3.311, 9.984, 16.363], [5.441, 1.174, 19.46], [0.227, 3.33, 23.642], [8.946, 7.656, 17.988], [5.474, 7.435, 23.219], [0.223, 10.022, 22.114], [0.19, 3.64, 18.19], [7.223, 3.33, 23.644], [8.907, 10.093, 18.16], [0.223, 8.583, 23.642], [8.972, 0.936, 21.632], [2.071, 2.466, 17.89], [3.738, 3.847, 18.024], [7.317, 1.521, 15.882], [2.184, 1.288, 14.422], [8.93, 1.093, 19.442], [8.915, 6.232, 19.469], [8.973, 7.436, 23.22], [8.975, 6.187, 21.635], [3.726, 6.139, 23.591], [5.474, 2.184, 23.219], [5.472, 0.935, 21.633], [0.224, 0.889, 23.586], [1.911, 1.144, 19.514], [7.222, 8.581, 23.644], [5.168, 8.187, 19.179], [5.472, 6.183, 21.636], [2.274, 8.182, 19.208], [8.974, 2.184, 23.218], [1.973, 7.437, 23.223], [0.225, 2.303, 19.725], [7.273, 5.005, 20.028], [0.224, 4.774, 22.12], [5.475, 8.906, 21.827], [3.725, 4.773, 22.118], [7.225, 0.888, 23.59], [0.115, 8.835, 18.398], [7.225, 4.772, 22.117], [1.973, 6.187, 21.638], [1.974, 2.184, 23.215], [7.225, 10.022, 22.116], [3.724, 3.33, 23.643], [3.922, 2.496, 19.629], [5.755, 10.243, 17.648], [4.998, 2.161, 17.222], [3.384, 7.094, 12.18], [9.972, 0.7, 15.476], [1.255, 1.231, 16.162], [0.9, 3.365, 13.314], [5.658, 0.865, 16.231], [7.536, 3.412, 17.323], [5.475, 6.054, 16.151], [1.228, 1.238, 11.913], [3.831, 7.269, 16.997], [4.029, 9.246, 14.962], [7.009, 6.324, 14.563], [0.676, 3.198, 16.082], [8.883, 3.683, 15.138], [3.725, 4.867, 16.161], [0.05, 4.127, 14.631], [7.836, 9.642, 15.209], [7.7, 4.701, 14.255], [6.577, 4.258, 15.688], [7.112, 8.271, 13.972], [1.821, 5.143, 17.916], [3.695, -0.076, 19.738]]}, "run_times": ["melt and quench of 2 cells with the learned potential PET-MAD, 64 runs (168 atoms): 2,109 to 6,136 s each on 4 vCPUs (AMD EPYC, Intel Xeon).", "r²SCAN relaxation, 128 runs (168 atoms): 109 to 1,569 s each on 16 vCPUs (AMD EPYC, Intel Xeon).", "HSE06 single point, 4 runs (168 atoms): 424 to 1,477 s each on 16 vCPUs (AMD EPYC, Intel Xeon)."]}